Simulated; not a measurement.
{"formula": "KAl3(SO4)2(OH)6", "space_group": "R-3m", "property": "Bader charges", "method": {"name": "r²SCAN, with Bader's analysis of the density", "program": "our DFT code", "known_error": "In our tests on over 100 crystals, our DFT code's and VASP's mean charges of an element differed by 0.01 e in the median, and by about 0.3 e at most, in perchlorates, where our DFT code's match a calculation with all the electrons."}, "notes": ["Sites are numbered by element in the order of the structure's list, and are given only where an element's atoms differ by 0.05 e or more.", "A Bader charge is not an oxidation state: in a salt it's usually smaller, and in an alloy it also counts how the atoms share the space.", "Our own script averages the atoms' charges, and gives any maximum of the density on a bond between two like atoms of a non-metal or metalloid to those atoms.", "The remaining notes are on the crystal's structure and ground state.", "The gap in r²SCAN is typically 20 to 30% too narrow, by our tests."], "structure": {"cell": {"a": 6.993, "c": 17.244}, "sites": [["K", "3a", 0, 0, 0], ["Al", "9d", 0.5, 0, 0.5], ["H", "18h", 0.1372, 0.8628, 0.5537], ["S", "6c", 0, 0, 0.3035], ["O", "6c", 0, 0, 0.388], ["O", "18h", 0.1153, 0.8847, 0.726], ["O", "18h", 0.1261, 0.8739, 0.1403]], "relaxed_in": "r²SCAN", "starting_structure": "a measured one from the Crystallography Open Database"}, "values": {"mean_charges_e": {"K": 0.88, "Al": 2.61, "H": 0.62, "S": 4.11, "O": -1.47}, "charges_of_unlike_sites_e": {"O1": -1.42, "O2": -1.49, "O3": -1.48}, "mean_basin_volumes_Å3": {"K": 16.9, "Al": 3.2, "H": 1.9, "S": 3.4, "O": 14.2}}, "ground_state": {"method": "r²SCAN", "program": "our DFT code", "energy_above_hull_meV_per_atom": 0, "magnetic_order": "none"}, "run_times": {"this_property": ["Our DFT code, r²SCAN single point with Bader charges (26 atoms, 196 k-points): 26 s on 4 vCPUs (AMD EPYC)."]}}